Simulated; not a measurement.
{"what": "Modifying a surface, as before an etch: O replaced by 2 F, on bare rutile SnO₂(110)", "coverage": "1 exchange in the cell, which is 0.8 per nm², or 1/6 for each (1×1) cell of the unreconstructed face", "series": "The coverage changes, through 1, 2, 3, 4, 6 and 9 in the cell.", "method": "Plane-wave PAW DFT in our DFT code, with a smooth cutoff centred on 570 eV, a Γ-centred 2×2 mesh, a dipole correction, and Gaussian smearing of 0.02 eV, extrapolated to zero. Slabs and gases were relaxed in r²SCAN+rVV10. RPBE, rev-vdW-DF2 and HSE06 are single points on the r²SCAN+rVV10 structures and lattice, and of those only rev-vdW-DF2 has dispersion. The cell keeps the untreated lattice, so a modified layer can be strained. Energies have no zero-point, thermal or spin–orbit terms, and none is a barrier. Each slab's energy had a search for lower electronic states, spin-polarised ones included (a lighter one in HSE06). Each gas is the lowest of a few shapes, in each functional's own lowest spin, which needn't be the measured ground state.", "starting_surface": "Sn₄₈O₉₆, over 128.8 Å². The slab was cut from the bulk crystal, with 4 trilayers, of which the lowest 2 are held. Its back is bare and relaxed. Binding on this face changes with the number of layers. On the bare slab, split water is bound about 0.1 eV (6%) more weakly than with five or six.", "search": "Basin hopping with short anneals, on the learned potentials PET-MAD-XS and PET-MAD-S (1.6), which have no spin, tried 5,942 structures, with the added atoms on the surface, in its bonds and beneath it. The lowest structures with other added elements were also tried here, first on a learned potential. The surface's own atoms could move, but none was added or lost beyond the exchange, which fixes only the net composition. A structure didn't count if a molecule had come off, if two like added atoms had bonded, if one lay among the held atoms, or if it stood over 6 Å above the starting top. DFT calculated 3 of them and relaxed 3, with PET-MAD-S choosing the optimiser's steps. The lowest in this cell needn't be the real surface's form, nor one that it can reach.", "known_errors": "This surface's values haven't been checked against measurements. On elemental metals, r²SCAN+rVV10 overbound 14 measured adatoms by a mean 12% of their bonds (0.41 eV), and RPBE erred by 5%. Against nine measured enthalpies of reactions among main-group gases, the bare electronic energies were off by a mean 2% (0.16 eV) in r²SCAN+rVV10, 8% in RPBE, 5% in rev-vdW-DF2 and 2% in HSE06. Against four of tungsten's fluorides, which also lack spin–orbit coupling, r²SCAN+rVV10 overbound by a mean 7% (0.9 eV). Removal energies haven't been checked against measurements, and aren't etch rates. They can jump by several eV between coverages, with how well the hole heals. Of about 1,600 whose remaining atoms another calculation also reached, a fifth were over 10% lower with the rest in its lowest known form. RPBE's removal energies can be far below the others'. In one test each on Si, TiN and HfO₂, relaxing the slabs in RPBE at its own volume raised them by 1, 5 and 19% (up to 0.65 eV), which closed under a fifth of that difference. A second search, twice as hard and from another seed, ended over 0.05 eV a cell above or below the first in 3 of 78 plain overlayers, and in 33 of 76 rebuilt layers. Those 33 differed by a median 3% of the mean reaction energy (0.04 eV), and four by over 10%. On the same structures and one k-point, VASP differed from our DFT code by a mean 0.7% in both 173 reaction energies (0.01 eV) and 100 removal energies (0.03 eV).", "lowest_structure_in_r²SCAN+rVV10": "The added atoms lie on the surface, and break none of its back bonds.", "reaction_energies_eV (negative is downhill)": [{"reaction": "O(surface) + 2 HF(g) → 2 F(surface) + H₂O(g)", "mean_from_the_starting_surface": {"r²SCAN+rVV10": -2.18, "RPBE": -1.51, "rev-vdW-DF2": -1.79, "HSE06": -1.9}, "methods_on_its_sign": "they agree"}, {"reaction": "O(surface) + F₂(g) → 2 F(surface) + 1/2 O₂(g)", "mean_from_the_starting_surface": {"r²SCAN+rVV10": -5.32, "RPBE": -4.54, "rev-vdW-DF2": -4.79, "HSE06": -5.1}, "methods_on_its_sign": "they agree"}], "the_modified_layer": {"about": "All in r²SCAN+rVV10, as means over each group. For the surface's own atoms, two numbers are the values before and after the modification. Bonds are judged by distance. A back bond joins two of the starting surface's atoms, other than H and terminal groups, and counts as broken once it's 25% longer or another atom has gone into it. ICOHP (more negative for a stronger covalent bond, and not a bond energy) and the bond order ICOBI come from our DFT code's own, still provisional projection, and compare only between bonds of the same elements. Bader's charges are left out where their basins are in doubt. Löwdin's depend on the projection, and show only trends.", "added_atoms": [{"atoms": "1 F, bonded to 2 Sn", "height_over_those_Å": 1.26, "Bader_charge_e": -0.75, "Löwdin_charge_e": -0.49, "F–Sn": {"length_Å": 2.105, "ICOHP_eV": -3.59, "ICOBI": 0.33}}, {"atoms": "1 F, bonded to 1 Sn", "height_over_those_Å": 1.91, "Bader_charge_e": -0.73, "Löwdin_charge_e": -0.54, "F–Sn": {"length_Å": 1.917, "ICOHP_eV": -5.87, "ICOBI": 0.57}}], "lowest_and_highest_added_atom_over_the_starting_top_Å": [-0.05, 0.55], "mean_distance_to_the_nearest_like_added_atom_Å": {"F": 3.28}, "the_surface's_atoms": [{"atoms": "3 Sn, bonded to 1 F of the added atoms", "rise_Å": -0.03, "Bader_charge_e": [2.55, 2.62], "change_of_Löwdin_charge_e": 0.05, "back_bonds_an_atom": {"before": 5.7, "kept": 5.0, "lost_in_the_exchange": 0.7}, "kept_back_bonds": {"to": "O", "length_Å": [2.081, 2.067], "ICOHP_eV": [-4.54, -4.69], "ICOBI": [0.497, 0.501]}}], "broken_back_bonds_in_the_cell": 0}, "levels_eV": {"about": "The edges are the highest filled and lowest empty levels on the mesh, from the vacuum over the top face. The whole slab's are often states of its untreated back, so the upper half's take only levels with a third or more of their weight above about the starting slab's middle, and can jump by 1 eV or more as a level crosses that share. They are a thin slab's, which may be surface states, and aren't the bulk's ionisation energy or electron affinity.", "edges": {"r²SCAN+rVV10": {"before": {"whole_slab": [-7.85, -6.41], "upper_half": [-7.85, -6.41]}, "after": {"whole_slab": [-8.1, -6.67], "upper_half": [-8.1, -6.67]}}, "HSE06": {"before": {"whole_slab": [-8.66, -6.23], "upper_half": [-8.66, -6.23]}, "after": {"whole_slab": [-8.91, -6.5], "upper_half": [-8.91, -6.5]}}}, "rise_of_the_vacuum_level_over_the_held_atoms'_potential": {"r²SCAN+rVV10": 0.29, "RPBE": 0.3, "rev-vdW-DF2": 0.3, "HSE06": 0.3}}, "other_structures": {"others_that_r²SCAN+rVV10_relaxed_to_within_0.01_to_0.2_eV_a_cell": 1, "some_with_other_sites_or_bonds (which needn't be the next lowest)": [{"r²SCAN+rVV10_energy_above_this_one_eV_a_cell": 0.9, "added_atoms": "1 F bonded to 1 Sn; 1 F bonded to 3 Sn, with at least one of those over 0.6 Å above it. Broken bonds of the surface's own: 0."}]}, "structure": {"about": "Relaxed in r²SCAN+rVV10, in Cartesian Å, and without its 102 deepest atoms.", "cell": [[11.709, 0.0, 0.0], [4.018, 10.997, 0.0], [0.0, 0.0, 32.0]], "added": ["F 3.38 6.32 15.43", "F 5.23 3.68 14.84"], "others": ["O 11.69 0.01 14.90", "O 10.48 7.35 14.90", "O 13.11 9.16 14.87", "O 7.85 5.47 14.85", "O 2.65 1.83 14.85", "Sn 9.20 6.43 13.73", "Sn 1.29 0.90 13.73", "Sn 11.80 8.23 13.71", "Sn 14.43 10.06 13.71", "O 9.19 0.83 13.62", "O 10.57 9.98 13.62", "O 5.14 1.06 13.61", "O 7.72 2.86 13.61", "O 10.37 4.68 13.61", "O 6.54 10.19 13.61", "O 11.81 2.64 13.60", "O 7.97 8.14 13.60", "Sn 6.61 4.64 13.57", "Sn 3.85 2.71 13.57", "Sn 3.31 6.42 13.52", "O 12.95 6.49 13.50", "O 3.96 8.39 13.50", "O 2.72 4.41 13.46", "O 5.41 6.29 13.46", "Sn 8.56 10.09 13.31", "Sn 9.78 2.76 13.31", "Sn 7.17 0.90 13.31", "Sn 12.41 4.57 13.31", "Sn 5.95 8.24 13.31", "O 5.27 3.63 12.32", "O 11.69 0.03 12.27", "O 10.46 7.35 12.27", "O 13.07 9.21 12.27", "O 7.94 5.49 12.23", "O 2.60 1.76 12.23", "O 3.32 6.42 11.42", "O 7.16 0.92 11.33", "O 9.78 2.76 11.33", "O 8.55 10.09 11.33", "O 12.38 4.56 11.32", "O 5.96 8.26 11.32"]}, "beyond_DFT": {"method": "The RPA is exact exchange and the random-phase approximation's correlation on PBEsol's orbitals, in our DFT code, as single points without spin on the r²SCAN+rVV10 structures, and rSE adds renormalised single excitations. The slabs have one shifted k-point, or 2×2 where that needed a large correction, and 10 Å or more of vacuum, and the response a cutoff of 200 eV, with our DFT code's own corrections for the mesh and that cutoff. A 2×2 mesh moved three such energies by at most 2%, and six with large corrections by 1 to 22% (about 0.02 eV at most). 400 eV moved three on Si(100) by about 1%. These values haven't been checked against measurements.", "k_mesh": "1×1", "reaction": "O(surface) + 2 HF(g) → 2 F(surface) + H₂O(g)", "mean_from_the_starting_surface_eV": {"RPA": -1.86, "RPA+rSE": -1.94}}, "run_times": ["r²SCAN+rVV10 relaxation of the starting surface in our DFT code, with other functionals' single points (144 atoms): 1,096 s on 16 vCPUs (AMD EPYC).", "r²SCAN+rVV10 relaxations of a gas in our DFT code, with other functionals' single points, 4 runs (2 to 3 atoms): 143 to 1,851 s each on 8 vCPUs (AMD EPYC).", "relaxations with the treatment undone, on the learned potential PET-MAD-S (1.6): 150 s on 16 vCPUs (Intel Xeon).", "HSE06 single points in our DFT code, from r²SCAN+rVV10's states, 2 runs (144 to 145 atoms): 2,134 to 2,772 s each on 32 vCPUs (AMD EPYC 9755, Intel Xeon).", "basin hopping on the learned potentials PET-MAD-XS and PET-MAD-S (1.6), 2 runs (145 atoms): 930 to 1,997 s each on 16 vCPUs (AMD EPYC, Intel Xeon).", "r²SCAN+rVV10 relaxations of a coverage's candidates in our DFT code, with other functionals' single points (145 atoms): 1,424 s on 16 vCPUs (AMD EPYC).", "relaxations with a learned potential, and not DFT (145 atoms): 1 s on one shared H100.", "a look for atoms to remove, on the learned potential PET-MAD-S (1.6): 1 s on 16 vCPUs (AMD EPYC).", "the RPA on PBEsol's orbitals, in our DFT code, 3 runs (3 to 145 atoms): 14 to 83 s each on one H100.", "the RPA on PBEsol's orbitals, in our DFT code (2 atoms): 10 s on one H200."]}